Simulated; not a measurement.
{"formula": "Ba3P3O10Cl", "space_group": "Pca2_1", "property": "the gap in a hybrid that is tuned to an exact condition in this crystal", "method": {"name": "an optimally tuned hybrid, starting from the crystal as relaxed in r²SCAN", "program": "Our DFT code; Quantum ESPRESSO 7.5 and the patched development version 8.0dev_s227 for the tuning; Wannier90 4.0.3", "run_in": "an optimally tuned hybrid with spin–orbit coupling", "in_general": "It is a PBE-based variant of Wing et al.'s hybrid (arXiv:2012.03278). Exact exchange has a share 1/ε∞ at long range. At short range it is tuned until removing an electron from a valence Wannier function costs its level's depth. Elements beyond Ni bring spin–orbit coupling. On 16 simple solids' measured cells, ours missed measured gaps by 0.13 eV on average, 0.4 at worst, allowing for omitted zero-point motion. Quantum ESPRESSO gives the energies, Wannier90 the function, pydefect the images' term and our DFT code the bands. Our own scripts find the share and the function's level and spread, and take spin–orbit coupling and off-mesh edges from a simpler hybrid.", "caveats": ["With r²SCAN's permittivity in place of a hybrid's, this version's gaps lay 0.1 eV under the published method's on average in 16 solids, and 0.3 eV under at most."]}, "notes": ["The crystal as relaxed in r²SCAN was calculated, with no atom moved, in a hybrid based on PBE whose share of exact exchange changes smoothly with the distance between electrons, from one value to another, and is half-way at 1.3 Å. That distance, set by a range parameter of 0.2 per bohr, is held fixed. Quantum ESPRESSO and Wannier90 tuned the share, and our DFT code gave the bands.", "This is the gap of a rigid lattice. Zero-point motion narrows MgO's by 0.5 eV and LiF's by 1.2 (Miglio et al., arXiv:2011.12765; Engel et al., arXiv:2205.04265)."], "values": {"band_gap_by_the_optimally_tuned_hybrid_in_eV": 8.86, "excess_of_the_least_direct_gap_over_the_band_gap_by_the_optimally_tuned_hybrid_in_eV": 0, "tuned_share_of_exact_exchange_at_short_range_in_%": 35.6, "spread_of_the_Wannier_function_that_it's_tuned_on_in_Å²": 1.08}, "structure": {"cell": {"a": 14.265, "b": 5.607, "c": 14.203}, "sites": [["Ba", "4a", 0.0582, 0.0126, 0], ["Ba", "4a", 0.1838, 0.5013, 0.4265], ["Ba", "4a", 0.2027, 0.9981, 0.7127], ["P", "4a", 0.0327, 0.4997, 0.6537], ["P", "4a", 0.0833, 0.5132, 0.8605], ["P", "4a", 0.1789, 0.4904, 0.1306], ["O", "4a", 0.0085, 0.5159, 0.9361], ["O", "4a", 0.0243, 0.5377, 0.7637], ["O", "4a", 0.0484, 0.2415, 0.6315], ["O", "4a", 0.0686, 0.4099, 0.1247], ["O", "4a", 0.0988, 0.6769, 0.6103], ["O", "4a", 0.1381, 0.2809, 0.8577], ["O", "4a", 0.1469, 0.731, 0.8652], ["O", "4a", 0.1864, 0.7347, 0.0854], ["O", "4a", 0.2096, 0.4855, 0.2322], ["O", "4a", 0.2219, 0.2904, 0.072], ["Cl", "4a", 0.1204, 0.9979, 0.3605]], "relaxed_in": "r²SCAN", "starting_structure": "a measured one from the Crystallography Open Database"}, "notes_on_the_results": {"notes": ["At long range the share is 36.8%, the inverse of the electronic permittivity, which by perturbation theory in r²SCAN is 2.72, the mean of the principal values 2.70, 2.70 and 2.75.", "The share at short range was tuned on a Wannier function of the topmost isolated valence bands (31 per formula unit). Of the functions nearest to O, which make up 73% of the levels near the valence top, it had the highest mean level in a first trial. Its centre is at O, and its spread is 1.08 Å².", "In exact theory, taking an electron out of the highest filled level costs just that level's depth. A solid's bands are too spread out to show whether a hybrid obeys this, so it is asked of the function. In a cell of 136 atoms, with 0.56 eV added for the hole's periodic images, taking the electron out cost 0.03 eV more than the depth at a share of 35%, and 0.15 eV less than the depth at a share of 39%. A straight line through those gives the tuned share, 35.6%. An error of a tenth in the images' term would move that by 1.3 points.", "Band gap in the tuned hybrid, with spin–orbit coupling: 8.86 eV, direct, at Γ. Without the coupling the band gap is the same."]}, "run_times": {"this_calculation": ["Our DFT code, r²SCAN DFPT permittivity and Born charges with their ground state (68 atoms, 8 k-points, further k-points of its own for the field's response): 6.8 min on 16 vCPUs (Intel Xeon).", "pydefect, image-charge correction: 2 s on 4 vCPUs (Intel Xeon).", "Our DFT code, PBE-based global hybrid single point with band energies (68 atoms, 4 k-points, bands at 6 k-points): 13 min on 32 vCPUs (Intel Xeon).", "Our DFT code, range-separated hybrid single point (68 atoms, 4 k-points): 3.5 min on 32 vCPUs (AMD EPYC).", "Our DFT code, r²SCAN+SOC single point with band energies (68 atoms, 6 k-points, with a search for the band edges over many further k-points): 2.7 min on 16 vCPUs (AMD EPYC).", "Our DFT code, PBE-based global hybrid+SOC single point (68 atoms, 4 k-points): 1.7 h on 32 vCPUs (AMD EPYC)."]}}